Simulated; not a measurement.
{"formula": "BaMnO3", "space_group": "P6_3/mmc", "property": "the optical frequencies, with the atoms that move in each", "method": {"name": "lattice dynamics at Γ, starting from the crystal as relaxed in SCAN", "program": "VASP 6.6.1", "run_in": "SCAN", "as_run": ["VASP calculated the vibrations at Γ from displacements in SCAN, for the relaxed crystal, in its magnetic order and averaged over that order's domains."], "in_general": "The harmonic frequencies at the zone centre of the primitive cell are calculated in the ground state's own method and magnetic order, for a metal or an insulator. They leave out the longitudinal shift, anharmonicity and the rest of the zone, so they can't show that a crystal is stable. Against 15 or more crystals' measurements, r²SCAN's and HSE06's highest frequency was typically 2 or 3% off, more if soft. Our DFT code gives the force constants, or VASP the forces on displaced atoms, from which our own scripts take them. The scripts impose the crystal's symmetry and the acoustic sum rule, and find the modes."}, "notes": ["VASP calculated the vibrations at Γ from displacements in SCAN, for the relaxed crystal, in its magnetic order and averaged over that order's domains."], "structure": {"cell": {"a": 5.702, "c": 4.793}, "sites": [["Ba", "2c", "1/3", "2/3", 0.25], ["Mn", "2a", 0, 0, 0], ["O", "6h", 0.8517, 0.7034, 0.25]], "relaxed_in": "SCAN", "starting_structure": "a calculated one from the Materials Project"}, "values": {"lowest_optical_vibration_at_Γ_in_cm⁻¹": 36, "highest_vibration_at_Γ_without_the_longitudinal_shift_in_cm⁻¹": 686}, "notes_on_the_results": {"notes": ["Optical vibrations at Γ in cm⁻¹, each with the element that has the largest share of its kinetic energy: 36 (43% Ba), 73 (100% Ba), 117 (×2, 100% Ba), 140 (×2, 43% Ba), 143 (100% O), 243 (×2, 99% Mn), 271 (100% O), 348 (×2, 100% O), 366 (52% O), 401 (×2, 99% O), 406 (×2, 90% O), 419 (×2, 100% O), 435 (67% Mn), 545 (×2, 100% O), 572 (100% O), 615 (×2, 60% O), 659 (67% O), 686 (100% O). In a polar crystal these are the transverse frequencies.", "Each element's frequency in cm⁻¹, if one of its atoms moved in every primitive cell, all in step, with the other atoms held, as a root mean square over sites and directions: Ba 92, Mn 365 and O 446. The root mean square of all the frequencies at Γ, with the three acoustic ones as zero, is 385 cm⁻¹."]}, "run_times": {"this_calculation": ["VASP, SCAN forces in one displaced cell for Γ phonons, 8 runs (10 atoms, 150 k-points, spin-polarised): 4.0 to 7.0 min each on 16 vCPUs, summing to 45 min."]}}